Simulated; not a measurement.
{"formula": "Co2MoGa", "space_group": "P4/mmm", "property": "Bader charges", "method": {"name": "r²SCAN, with Bader's analysis of the density", "program": "our DFT code", "known_error": "In our tests on over 100 crystals, our DFT code's and VASP's mean charges of an element differed by 0.01 e in the median, and by about 0.3 e at most, in perchlorates, where our DFT code's match a calculation with all the electrons."}, "notes": ["A Bader charge is not an oxidation state: in a salt it's usually smaller, and in an alloy it also counts how the atoms share the space.", "Our own script averages the atoms' charges, and gives any maximum of the density on a bond between two like atoms of a non-metal or metalloid to those atoms.", "Electrons between the atoms, as in an electride, count as an atom's unless the density has a maximum there.", "The remaining notes are on the crystal's structure and ground state.", "r²SCAN puts the magnetic metals Cr, Fe and Co too low in energy beside many of their compounds, so one that has been made can seem unstable, most of all where that element is among its competing phases.", "r²SCAN can give a metal moments that are too large, or that the real one lacks, and can choose the wrong order."], "structure": {"cell": {"a": 2.758, "c": 6.582}, "sites": [["Co", "2g", 0, 0, 0.2641], ["Mo", "1c", 0.5, 0.5, 0], ["Ga", "1d", 0.5, 0.5, 0.5]], "relaxed_in": "r²SCAN", "starting_structure": "a calculated one from the Alexandria database"}, "values": {"mean_charges_e": {"Co": -0.33, "Mo": 0.46, "Ga": 0.2}, "mean_basin_volumes_Å3": {"Co": 12.1, "Mo": 14.1, "Ga": 11.9}}, "ground_state": {"method": "r²SCAN", "program": "our DFT code", "energy_above_hull_meV_per_atom": 65, "magnetic_order": "antiferromagnetic"}, "run_times": {"this_property": ["Our DFT code, r²SCAN single point with Bader charges (8 atoms, 2,352 k-points, spin-polarised): 40 s on 16 vCPUs (AMD EPYC)."]}}